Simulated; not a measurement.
{"formula": "La3Ni2Sn4", "space_group": "C2/m", "property": "electric field gradients and quadrupole couplings", "method": {"name": "r²SCAN", "program": "our DFT code", "known_error": "In our tests on 74 crystals, 83 quadrupole couplings of various elements lay typically 10% from the measured ones, and within 25% four times in five, though small ones can be far off."}, "notes": ["The gradients are for atoms at rest. Vzz is the tensor's principal value of largest size. A coupling is the size of eQVzz/h, for the isotope's tabulated quadrupole moment Q (Stone, IAEA, INDC(NDS)-0833, 2021). A site's number counts its element's sites in the structure's order.", "Spin–orbit coupling is left out, which can move the gradients at and beside Sn. In our tests it moved some heavy elements' by next to nothing, and Bi's in Bi₂Se₃ by over half.", "The gradient at Ni is less sure than the known error says. In our repeats of gradients over 0.3 × 10²¹ V/m² that passed our other checks, our DFT code's and VASP's sizes differed by over a quarter at 17 of 48 sites of Ni and 12 of 44 of Ir, against 4% of all others."], "caution": "Some of these results are doubtful; see the notes after them.", "values": {"sites": {"La1": {"Vzz_1e21_V_per_m2": 4.27, "asymmetry": 0.13, "Vzz_axis": "towards a neighbouring Sn", "isotope": "139La", "quadrupole_coupling_size_MHz": 21.3, "highest_NQR_line_MHz": 4.55}, "La2": {"Vzz_1e21_V_per_m2": 3.06, "asymmetry": 0.95, "Vzz_axis": "at 73° to its shortest bond (to Ni)", "isotope": "139La", "quadrupole_coupling_size_MHz": 15.3, "highest_NQR_line_MHz": 2.96}, "Ni": {"Vzz_1e21_V_per_m2": 0.8, "asymmetry": 0.96, "isotope": "61Ni", "quadrupole_coupling_size_MHz": 3.13, "highest_NQR_line_MHz": 1.79}, "Sn1": {"Vzz_1e21_V_per_m2": 16.1, "asymmetry": 0.18}, "Sn2": {"Vzz_1e21_V_per_m2": -21.0, "asymmetry": 0.13}}}, "structure": {"cell": {"a": 11.714, "b": 4.557, "c": 8.808, "beta": 103.62}, "sites": [["La", "2a", 0, 0, 0], ["La", "4i", 0.3767, 0, 0.3117], ["Ni", "4i", 0.2967, 0, 0.6077], ["Sn", "4i", 0.0986, 0, 0.3937], ["Sn", "4i", 0.291, 0, 0.9107]], "relaxed_in": "r²SCAN", "starting_structure": "a calculated one from the Alexandria database"}, "ground_state": {"method": "r²SCAN", "program": "our DFT code", "energy_above_hull_meV_per_atom": 32, "magnetic_order": "none"}, "notes_on_the_results": {"notes": ["At Ni, Sn1 and Sn2, a coarser mesh of k-points may change the gradient by up to a quarter, or by 0.04 × 10²¹ V/m² where it is small.", "Where the asymmetry is near 1, Vzz's sign and axis say little."]}, "run_times": {"this_property": ["Our DFT code, r²SCAN single point with electric field gradients, 2 runs (9 atoms): 25 s (800 k-points) and 51 s (1,728 k-points) on 16 vCPUs (AMD EPYC)."]}}